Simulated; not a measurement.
{"formula": "BaCaAu2Ga2", "space_group": "P-3m1", "property": "electric field gradients and quadrupole couplings", "method": {"name": "r²SCAN", "program": "dft", "known_error": "These runs use's own PAW data, which differ from the ground state's."}, "notes": ["The gradients are for atoms at rest. Vzz is the tensor's principal value of largest size. A coupling is the size of eQVzz/h, for the isotope's tabulated quadrupole moment Q (Stone, IAEA, INDC(NDS)-0833, 2021).", "Spin–orbit coupling is left out, which can move the gradients at and beside Au. In our tests it moved some heavy elements' by next to nothing, and Bi's in Bi₂Se₃ by over half."], "caution": "Some of these results are doubtful; see the notes after them.", "values": {"sites": {"Ba": {"Vzz_1e21_V_per_m2": -9.61, "asymmetry": 0.0, "isotope": "137Ba", "quadrupole_coupling_size_MHz": 54.8, "highest_NQR_line_MHz": 27.4}, "Ca": {"Vzz_1e21_V_per_m2": 0.82, "asymmetry": 0.0, "isotope": "43Ca", "quadrupole_coupling_size_MHz": 0.805, "highest_NQR_line_MHz": 0.173}, "Au": {"Vzz_1e21_V_per_m2": 24.7, "asymmetry": 0.0, "Vzz_axis": "along c", "isotope": "197Au", "quadrupole_coupling_size_MHz": 327, "highest_NQR_line_MHz": 163}, "Ga": {"Vzz_1e21_V_per_m2": 10.6, "asymmetry": 0.0, "isotope": "69Ga", "quadrupole_coupling_size_MHz": 43.8, "highest_NQR_line_MHz": 21.9}}}, "structure": {"cell": {"a": 4.6, "c": 8.102}, "sites": [["Ba", "1a", 0, 0, 0], ["Ca", "1b", 0, 0, 0.5], ["Au", "2d", "1/3", "2/3", 0.3006], ["Ga", "2d", "1/3", "2/3", 0.6996]], "relaxed_in": "r²SCAN", "starting_structure": "a calculated one from the Alexandria database"}, "ground_state": {"method": "r²SCAN", "program": "dft", "energy_above_hull_meV_per_atom": 42, "magnetic_order": "none"}, "notes_on_the_results": {"notes": ["By Löwdin's projections in the DFT code, Au's d orbitals hold 9.59 electrons, and dxy + dx²−y² − (dxz + dyz)/2 − dz² is −0.05, with z along the axis of Vzz. These counts move charge from anions to cations, so they compare only between sites with like neighbours, and to about 0.03 electron. A positive imbalance makes Vzz more positive, but uneven p orbitals, which aren't counted, often outweigh it.", "The gradient at Au is less sure than the known error says. Those of linear gold(I) were 11 to 38% too small, and those of square-planar gold(III) up to 1.9 mm/s off, most of all where the measured one is near zero.", "At Ba, Ca and Ga, a coarser mesh of k-points may change the gradient by up to a quarter, or by 0.04 × 10²¹ V/m² where it is small."]}, "run_times": {"this_property": ["r²SCAN single point with electric field gradients (6 atoms, 3,240 k-points): 76 s on 4 vCPUs (Intel Xeon).", "r²SCAN single point with electric field gradients on a coarser k-mesh as a check (6 atoms, 1,536 k-points): 77 s on 4 vCPUs (Intel Xeon).", "r²SCAN single point (6 atoms, 726 k-points): 16 s on 4 vCPUs (AMD EPYC).", "Together these used 11 vCPU-minutes."]}}